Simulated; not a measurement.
{"conductor": "NiSi (MnP type)", "space_group": "Pnma", "boundary": "(110) twin boundary", "disorientation_deg": 67, "guest": "Cl in place of Si", "series": ["The resistance that guests add to the (110) twin boundary of NiSi (MnP type)", "The resistance that Cl adds to conductors' grain boundaries"], "method": "Landauer transmission at zero bias between two semi-infinite perfect crystals, from plane-wave PAW DFT in our DFT code, in r²SCAN, PBEsol and LAK (the meta-GGA of Lebeda, Aschebrock and Kümmel), all on one structure. The junction's potential comes from a slab of 138 atoms, with about 15 Å or more of each crystal, k-points that span 38 Å or more, a Gaussian smearing of 0.1 eV and no search for lower electronic states. The program then solved that slab again with Fermi–Dirac occupations at 300 K, on k-points that it chose for an error of 1% in the resistance (440 inequivalent ones in r²SCAN, where the table of runs counts the first run's). Each crystal's potential comes from a bulk run of its own. The plane waves fade out smoothly around 480 eV in r²SCAN, 390 eV in PBEsol and 570 eV in LAK. The conductance per area, G, is averaged over the electrons' energies at 300 K, with the atoms at rest, and is summed over 898 inequivalent k-points in r²SCAN, which the program refined. With G₁ and G₂ the perfect crystals' ballistic conductances, the specific resistance is 1/G − (1/G₁ + 1/G₂)/2, a formula that takes the arriving electrons' directions to be randomised. 1 fΩ m² is 10⁻¹⁵ Ω m². Those sizes and methods are of the cell with 2.94 guests per nm². The clean boundary has the same cutoffs, in its own repeat.", "structure_found_by": "The clean boundary is flat, ordered and at 0 K. 999 trials on interatomic potentials, ranked by the learned potential PET-MAD, proposed its forms, at the crystal's own composition. r²SCAN relaxed the best in a periodic bicrystal, whose boundaries are about 13 Å apart, and this is the lowest that ended soundly, or the simplest that ties with it. It was then set between two perfect crystals at r²SCAN's lattice, which were held at the offset of that bicrystal's grains, and r²SCAN relaxed the 18 Å between them again, in a slab with about 7 Å or more of each. At 1.47 guests per nm², a learned potential proposed the guest's sites, r²SCAN relaxed 5 of them, and the lowest sound one was taken. Each denser cell starts from that site in a smaller repeat, with no new search, so it needn't be the lowest form at its coverage, and whether it would form wasn't calculated. Every cell was relaxed as a bicrystal with guests at one of its two boundaries, whose grains could part and slide, and then between perfect crystals as the clean one was. The guests are an ordered array, and not a random one. The dilute guest had no moment over 0.1 μB, so no cell has spin.", "tests": "On 15 ordered grain boundaries in 11 conductors, 25 Å of each crystal in the slab changed the resistance by at most 0.5%. Relaxing a region about 10 Å thicker around each of those boundaries changed its resistance by at most 2%. As a second code, SIESTA with TBtrans repeated 200 of our smaller ordered boundaries in PBEsol, on the same structures and by the same formula. Of those, 95 had a guest, and 183 were drawn at random. It gave no result on 2 more. Our DFT code's whole resistance differed from SIESTA's by a median 1.3%, and by at most 20%. In seven null tests, in which the guest was the host's own atom in a shaken supercell, the resistance came within 1.5% of the clean boundary's, and our margin for a real change is twice that. Without the refined run, what the guests add in the main method moved by a median 0.2% of the clean boundary's resistance, and by at most 3%, in 51 cells of 19 cases. A null test at copper's coherent twin was then 3.6% off, so without that run the margin is 7% at a boundary that reflects under a tenth.", "lab_check": "We found no usable measurement of what a known amount of an impurity adds to a boundary's resistance. On elemental metals' clean boundaries this method missed its lab check, as in earlier studies, since real polycrystals resisted up to several times as much.", "the_dilute_site": {"about": "In r²SCAN, PBEsol and RPBE, on r²SCAN's structures, scaled to each method's lattice, at a fixed length and at 0 K. A negative energy favours the boundary over the guest's lowest such site in the bulk. In 20 tests, twice the area moved such an energy by about 0.04 eV on average (3 to 6% of the mean size), and by 0.2 eV at most. The lab check above isn't of these energies.", "sort": "in place of Si", "distance_from_the_boundary's_plane_A": 2.03, "segregation_energy_eV": {"r²SCAN": -0.49, "PBEsol": -0.41, "RPBE": -0.42}}, "by_coverage": [{"guests_per_nm2": 1.47, "guests'_spacing_along_their_rows_and_between_those_A": [8.3, 8.2], "doubts": ["Some of these results are doubtful; see the notes after them."], "results": {"r²SCAN": {"specific_resistance_fOhm_m2": 1.62, "conductance_per_fOhm_m2": 0.3051, "perfect_crystal's_ballistic_conductance_per_fOhm_m2": 0.605, "percent_of_channels_reflected": 49.6, "program's_estimate_of_the_k_sum's_error_in_the_conductance_percent": 0.8}, "PBEsol": {"specific_resistance_fOhm_m2": 1.55, "conductance_per_fOhm_m2": 0.3149, "perfect_crystal's_ballistic_conductance_per_fOhm_m2": 0.617, "percent_of_channels_reflected": 49.0, "program's_estimate_of_the_k_sum's_error_in_the_conductance_percent": 0.7}, "LAK": {"specific_resistance_fOhm_m2": 1.67, "conductance_per_fOhm_m2": 0.2998, "perfect_crystal's_ballistic_conductance_per_fOhm_m2": 0.599, "percent_of_channels_reflected": 49.9, "program's_estimate_of_the_k_sum's_error_in_the_conductance_percent": 0.8}}, "clean_boundary's_specific_resistance_fOhm_m2": {"r²SCAN": 1.17, "PBEsol": 1.15, "LAK": 1.18}, "added_resistance_fOhm_m2": {"r²SCAN": 0.46, "PBEsol": 0.41, "LAK": 0.48}, "added_as_percent_of_the_clean": {"r²SCAN": 39, "PBEsol": 36, "LAK": 41}, "agreement": "All 3 methods with a value have it raise the resistance, by 36% to 41%.", "in_r²SCAN": {"guest's_neighbours_within_1.25_times_its_shortest_bonds_A": {"Ni": [2.25, 2.33, 2.43, 2.45, 2.56, 2.68], "Si": [2.82]}, "widening_over_the_clean_boundary_A": 0.08, "grains'_slide_from_the_start_A": 0.01, "largest_change_in_a_distance_under_3.5_A_from_the_start_A": 0.02, "guest's_Bader_charge_e": -0.58}, "notes_on_the_results": {"doubts": ["In LAK this cell or the clean one lacks the second, refined self-consistent run, so their difference is less sure."]}}, {"guests_per_nm2": 2.94, "guests'_spacing_along_their_rows_and_between_those_A": [5.6, 6.1], "results": {"r²SCAN": {"specific_resistance_fOhm_m2": 1.94, "conductance_per_fOhm_m2": 0.2785, "perfect_crystal's_ballistic_conductance_per_fOhm_m2": 0.605, "percent_of_channels_reflected": 54.0, "program's_estimate_of_the_k_sum's_error_in_the_conductance_percent": 0.7}, "PBEsol": {"specific_resistance_fOhm_m2": 1.82, "conductance_per_fOhm_m2": 0.2907, "perfect_crystal's_ballistic_conductance_per_fOhm_m2": 0.616, "percent_of_channels_reflected": 52.8, "program's_estimate_of_the_k_sum's_error_in_the_conductance_percent": 0.7}, "LAK": {"specific_resistance_fOhm_m2": 2.02, "conductance_per_fOhm_m2": 0.2712, "perfect_crystal's_ballistic_conductance_per_fOhm_m2": 0.6, "percent_of_channels_reflected": 54.8, "program's_estimate_of_the_k_sum's_error_in_the_conductance_percent": 0.7}}, "clean_boundary's_specific_resistance_fOhm_m2": {"r²SCAN": 1.17, "PBEsol": 1.15, "LAK": 1.18}, "added_resistance_fOhm_m2": {"r²SCAN": 0.77, "PBEsol": 0.67, "LAK": 0.84}, "added_as_percent_of_the_clean": {"r²SCAN": 66, "PBEsol": 59, "LAK": 70}, "agreement": "All 3 methods with a value have it raise the resistance, by 59% to 70%.", "in_r²SCAN": {"guest's_neighbours_within_1.25_times_its_shortest_bonds_A": {"Ni": [2.3, 2.36, 2.36, 2.38, 2.71, 2.83], "Si": [2.85]}, "widening_over_the_clean_boundary_A": 0.19, "grains'_slide_from_the_start_A": 0.18, "largest_change_in_a_distance_under_3.5_A_from_the_start_A": 0.3, "guest's_Bader_charge_e": -0.58}}], "the_boundary": {"about": "In r²SCAN, for the clean boundary in the periodic bicrystal. A bond joins unlike atoms within 2.94 Å. An atom is disturbed if its neighbours lie, as a root mean square, over a tenth of the shortest bond from their places in either grain.", "lattice_constants_A": [5.111, 3.345, 5.569], "energy_J_m2": 0.647, "excess_volume_A3_per_A2": -0.05, "repeat's_area_A2": 34.0, "the_boundary's_plane_is": "a glide plane", "disturbed_atoms_per_nm2": 35.3, "net_bonds_missing_per_nm2": 0.0, "shortest_distances_A": {"bicrystal": {"Ni–Ni": 2.6, "Ni–Si": 2.25, "Si–Si": 2.5}, "bulk": {"Ni–Ni": 2.64, "Ni–Si": 2.26, "Si–Si": 2.65}}}, "structure_at_2.94_guests_per_nm2": {"guest's_place_among_the_atoms_between_counted_from_0": 19, "repeat_in_the_plane_A": [[5.5689, 0.0, 0.0], [0.0, 6.1081, 0.0]], "lower_crystal": {"fills_the_heights_below_A": 3.446, "vectors_A": [[5.5689, 0.0, 0.0], [0.0, 6.1081, 0.0], [0.0, -1.8314, 2.7987]], "atoms_A": [["Ni", 2.421, 0.816, 2.767], ["Ni", -0.363, 1.973, 5.523], ["Ni", 0.317, 4.111, 6.922], ["Ni", 3.102, 2.955, 4.167], ["Si", -0.951, 1.548, 3.246], ["Si", 1.833, 1.241, 5.044], ["Si", 3.689, 3.38, 6.444], ["Si", 0.905, 3.686, 4.646]]}, "atoms_between_A": [["Si", 3.696, 5.218, 3.643], ["Ni", 0.321, 5.946, 4.11], ["Ni", 3.104, 2.964, 4.165], ["Si", 0.905, 3.698, 4.655], ["Si", 1.82, 1.26, 5.034], ["Ni", 5.202, 1.99, 5.525], ["Ni", 2.421, 5.11, 5.561], ["Si", 4.614, 5.842, 6.027], ["Si", 3.689, 3.403, 6.452], ["Ni", 0.315, 4.124, 6.954], ["Ni", 3.091, 1.164, 6.937], ["Si", 0.925, 1.845, 7.43], ["Si", 1.863, 5.54, 7.821], ["Ni", 5.167, 0.164, 8.2], ["Ni", 2.433, 3.284, 8.376], ["Si", 4.606, 4.083, 8.881], ["Si", 3.721, 1.561, 9.3], ["Ni", 0.291, 2.42, 9.573], ["Ni", 3.139, 5.402, 9.829], ["Cl", 1.048, 0.038, 10.625], ["Si", 2.027, 3.469, 10.625], ["Ni", 5.366, 4.261, 11.28], ["Ni", 2.688, 1.423, 11.456], ["Si", 4.724, 2.193, 11.634], ["Si", 3.969, 5.836, 12.286], ["Ni", 3.21, 3.705, 12.621], ["Ni", 0.44, 0.703, 12.829], ["Si", 1.098, 2.916, 13.063], ["Si", 1.957, 5.326, 13.693], ["Ni", 5.338, 4.613, 13.979], ["Ni", 2.583, 1.424, 14.071], ["Si", 4.73, 0.767, 14.657], ["Si", 3.818, 3.176, 14.901], ["Ni", 0.472, 2.492, 15.412], ["Ni", 3.248, 5.443, 15.586], ["Si", 1.022, 4.705, 15.97], ["Si", 1.966, 1.078, 16.335], ["Ni", 5.353, 0.321, 16.87], ["Ni", 2.577, 3.302, 16.883], ["Si", 4.765, 2.587, 17.332], ["Si", 3.849, 4.998, 17.801], ["Ni", 0.474, 4.282, 18.244], ["Ni", 3.254, 1.16, 18.259], ["Si", 1.067, 0.433, 18.77], ["Si", 1.998, 2.877, 19.155], ["Ni", 5.363, 2.146, 19.624], ["Ni", 2.575, 5.142, 19.698], ["Si", 4.779, 4.401, 20.172], ["Si", 3.85, 0.746, 20.555], ["Ni", 0.476, 0.013, 21.047], ["Ni", 3.259, 2.99, 21.079], ["Si", 1.062, 2.266, 21.554]], "upper_crystal": {"fills_the_heights_above_A": 21.76, "vectors_A": [[-5.5689, 0.0, 0.0], [0.0, -6.1081, 0.0], [0.0, 1.8314, 2.7987]], "atoms_A": [["Ni", 3.257, 5.436, 15.485], ["Ni", 6.041, 4.279, 18.241], ["Ni", 5.36, 2.141, 19.64], ["Ni", 2.576, 3.298, 16.884], ["Si", 6.629, 4.704, 15.964], ["Si", 3.844, 5.011, 17.762], ["Si", 1.988, 2.873, 19.161], ["Si", 4.773, 2.566, 17.363]]}}, "run_times": ["r²SCAN relaxation between two leads, in our DFT code, 3 runs (92 to 184 atoms): 12 to 21 s each on one H200.", "r²SCAN relaxation of a bicrystal and its third vector, in our DFT code (144 atoms): 15 s on one H100.", "r²SCAN relaxation of a bicrystal and its third vector, in our DFT code (144 atoms): 18 s on one H200.", "r²SCAN transmission in our DFT code, 3 runs (138 to 276 atoms): 287 to 4,326 s each on one H200.", "PBEsol transmission in our DFT code, 3 runs (138 to 276 atoms): 200 to 2,863 s each on one H200.", "transmission in our DFT code, with no result as it passed its time limit: 7,204 s on one H200.", "LAK transmission in our DFT code, in which at least one calculation stopped for want of memory (276 atoms): 807 s on 32 vCPUs (AMD EPYC).", "LAK transmission in our DFT code, 3 runs (138 to 276 atoms): 341 to 2,122 s each on one H200.", "r²SCAN relaxation of a bicrystal and its third vector, in our DFT code, 2 runs (72 atoms): 42 to 138 s each on 16 vCPUs (AMD EPYC)."]}